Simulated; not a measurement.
{"formula": "SrAg3Se3", "space_group": "R-3", "property": "plasma frequency and Fermi velocity", "method": {"name": "r²SCAN+rVV10", "program": "The DFT code and BoltzTraP2 26.3.1", "known_error": "In our tests on 28 metals, its plasma frequencies missed the measured ones by 13% in the median and were mostly too high, most of all in the magnets Fe and FeSn, at 1.7 and 2.6 times the measured."}, "notes": ["BoltzTraP2 interpolated the bands from 332 irreducible k-points. The sums over the Fermi surface are at 300 K, without spin–orbit coupling. The plasma frequency is Drude's, unscreened. All electrons are taken to have one mean free path λ, which isn't calculated. Correlations that make electrons heavier are left out."], "structure": {"cell": {"a": 7.476, "c": 21.688}, "sites": [["Ag", "18f", -0.0004, 0.3424, 0.1252], ["Sr", "6c", 0, 0, 0.3335], ["Se", "18f", 0.0002, 0.3266, 0.9181]], "relaxed_in": "r²SCAN+rVV10", "starting_structure": "a calculated one from the Alexandria database"}, "values": {"plasma_frequency_eV": 2.17, "rms_fermi_velocity_1e5_m_per_s": 2.62, "resistivity_times_mean_free_path_1e-16_ohm_m2": 30.3, "lowest_plasma_frequency_eV": 2.03, "highest_plasma_frequency_eV": 2.24, "resistivity_times_mean_free_path_along_best_axis_1e-16_ohm_m2": 28.8, "resistivity_times_mean_free_path_along_worst_axis_1e-16_ohm_m2": 33.6}, "ground_state": {"method": "r²SCAN+rVV10", "program": "dft", "energy_above_hull_meV_per_atom": 100, "magnetic_order": "none"}, "notes_on_the_results": {"notes": ["The plasma frequency is 2.24 eV in the ab plane and 2.03 along c, with a root mean square of 2.17. On their own k-mesh, these sums have 0.66 states per eV and atom at the Fermi level.", "The resistivity times λ is 28.8 × 10⁻¹⁶ Ω m² in the ab plane and 33.6 along c, with a harmonic mean of 30.3."]}, "run_times": {"this_property": ["r²SCAN+rVV10 single point with band energies, 5 runs (14 atoms, 162 k-points): from 13 s (bands at 114 k-points) to 40 s (bands at 320 k-points) on 16 vCPUs, summing to 2.2 min.", "BoltzTraP2, band interpolation and Boltzmann transport, 3 runs (14 atoms, 6 bands): from 3 s (43 irreducible k-points) to 4 s (332 irreducible k-points) on 4 vCPUs (Intel Xeon), summing to 10 s.", "Together these used 36 vCPU-minutes."]}}